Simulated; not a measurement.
{"formula": "Y2Fe2Al", "space_group": "P4/mbm", "property": "plasma frequency and Fermi velocity", "method": {"name": "r²SCAN", "program": "The DFT code and BoltzTraP2 26.3.1", "known_error": "In our tests on 28 metals, its plasma frequencies missed the measured ones by 13% in the median and were mostly too high, most of all in the magnets Fe and FeSn, at 1.7 and 2.6 times the measured."}, "notes": ["BoltzTraP2 interpolated the bands from 644 irreducible k-points. The sums over the Fermi surface are at 300 K, without spin–orbit coupling. The plasma frequency is Drude's, unscreened. All electrons are taken to have one mean free path λ, which isn't calculated. Correlations that make electrons heavier are left out.", "These are the figures of the magnetic order that is given, and can change much with that order.", "The remaining notes are on the crystal's structure and ground state.", "r²SCAN puts the magnetic metals Cr, Fe and Co too low in energy beside many of their compounds, so one that has been made can seem unstable, most of all where that element is among its competing phases.", "r²SCAN can give a metal moments that are too large, or that the real one lacks, and can choose the wrong order."], "structure": {"cell": {"a": 6.967, "c": 4.153}, "sites": [["Y", "4g", 0.1792, 0.6792, 0], ["Fe", "4h", 0.3832, 0.8832, 0.5], ["Al", "2b", 0, 0, 0.5]], "relaxed_in": "r²SCAN", "starting_structure": "a calculated one from the Alexandria database"}, "values": {"plasma_frequency_eV": 3.61, "rms_fermi_velocity_1e5_m_per_s": 4.02, "resistivity_times_mean_free_path_1e-16_ohm_m2": 16.8, "lowest_plasma_frequency_eV": 3.39, "highest_plasma_frequency_eV": 4.01, "resistivity_times_mean_free_path_along_best_axis_1e-16_ohm_m2": 13.5, "resistivity_times_mean_free_path_along_worst_axis_1e-16_ohm_m2": 19.1, "spin_polarisation_of_current_percent": 41}, "ground_state": {"method": "r²SCAN", "program": "dft", "energy_above_hull_meV_per_atom": 135, "magnetic_order": "ferromagnetic"}, "notes_on_the_results": {"notes": ["The plasma frequency is 3.39 eV in the ab plane and 4.01 along c, with a root mean square of 3.61.", "The resistivity times λ is 19.1 × 10⁻¹⁶ Ω m² in the ab plane and 13.5 along c, with a harmonic mean of 16.8.", "The mean plasma frequency is 3.03 eV for the majority spin and 1.96 eV for the minority spin, which add in squares. In these sums the two spins have 0.27 and 0.35 states per eV and atom, with root-mean-square velocities of 5.14 and 2.89 × 10⁵ m/s. With one relaxation time, the current's spin polarisation is 41%, in favour of the majority spin."]}, "run_times": {"this_property": ["r²SCAN single point with band energies, 8 runs (10 atoms, 400 k-points, spin-polarised): from 16 s (bands at 48 k-points) to 84 s (bands at 320 k-points) on 16 vCPUs (Intel Xeon), summing to 5.1 min.", "BoltzTraP2, band interpolation and Boltzmann transport, 4 runs (10 atoms, 15 bands): from 7 s (48 irreducible k-points) to 15 s (644 irreducible k-points) on 4 vCPUs (AMD EPYC), summing to 42 s.", "Together these used 85 vCPU-minutes."]}}